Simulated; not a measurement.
{"formula": "CrFeCo2", "space_group": "Imm2", "property": "magnetocrystalline anisotropy and orbital moments", "method": {"name": "r²SCAN with spin–orbit coupling, in the projected form, by second variation, summed by tetrahedra", "program": "dft", "known_error": "On 20 ferromagnetic metals in our tests, given their measured structures and orders, it had the measured easy direction for 16 and the anisotropy constant within a factor of two for 10, but another order can reverse its sign. r²SCAN has no unique form for spins that can tilt. On 60 random magnets with small cells, in the DFT code but with smearing, older PAW data and coarser k-meshes, the spin–orbit part in its multicollinear form, which we trust less, differed from the projected form's by a median of 21%, and had the other sign for 6. In the projected form, second variation came within 10% of self-consistent runs for 56 of the 58 of those that had both."}, "notes": ["These values belong to the calculated collinear order, which may well not be the real one, and another order would have others.", "The remaining notes are on the crystal's structure and ground state.", "r²SCAN puts the magnetic metals Cr, Fe and Co too low in energy beside many of their compounds, so one that has been made can seem unstable, most of all where that element is among its competing phases.", "r²SCAN can give a metal moments that are too large, or that the real one lacks, and can choose the wrong order."], "caution": "Some of these results are doubtful; see the notes after them.", "values": {"anisotropy_constant_MJ_per_m3": 0.68, "anisotropy_energy_meV_per_magnetic_atom": 0.049, "easy_axis": "a", "hard_axis": "c", "direction_is_clear_of_the_k_point_error": true, "orbital_moments_μB": {"spins along a": {"Cr": -0.007, "Fe": 0.045, "Co1": 0.054, "Co2": 0.057}, "spins along b": {"Cr": -0.009, "Fe": 0.045, "Co1": 0.061, "Co2": 0.058}}}, "structure": {"cell": {"a": 2.921, "b": 3.993, "c": 7.96}, "sites": [["Cr", "2a", 0, 0, 0], ["Fe", "2b", 0, 0.5, 0.246], ["Co", "2a", 0, 0, 0.504], ["Co", "2b", 0, 0.5, 0.7534]], "relaxed_in": "r²SCAN", "starting_structure": "a calculated one from the Alexandria database"}, "ground_state": {"method": "r²SCAN", "program": "dft", "energy_above_hull_meV_per_atom": 232, "magnetic_order": "antiferromagnetic", "kind_of_order_is_decided_in_this_method": false}, "notes_on_the_results": {"notes": ["In the calculated order, spins are parallel out to 2.42 Å, and opposed in all of the Co1–Co2 pairs at 2.47 Å and in none of the Co1–Cr pairs at 2.47 Å. An element's sites are numbered as they come in the structure. The real crystal's pattern can be another.", "Spin–orbit coupling is added to the collinear state by second variation. In r²SCAN the spin moments within atomic spheres are Cr ±2.34, Fe ±2.93, Co1 ±1.57, Co2 ±1.65 μB. The magnetic atoms are taken to be those of Cr, Fe, Co1 and Co2.", "The easiest direction is a. Spins along b cost 0.049 meV per magnetic atom more, and along c, the hardest, 0.053. The barrier between the first two is K = 0.68 MJ/m³, to within about 0.01 from the k-points and how they are summed.", "In meV per magnetic atom, the energy along b less that along a is made of +0.056 from spin–orbit coupling in second variation with smearing, +0.001 from removing the smearing and −0.007 from the dipolar fields between the atoms (without a sample's shape). Half the change in each element's spin–orbit energy is Cr +0.004, Fe +0.006, Co +0.043. That splits what two elements cause together equally between them, and would add up to the first part if second order were exact.", "Orbital moments are means over a site's atoms, projected on orthogonalised (Löwdin) atomic orbitals, in second variation, and positive where parallel to the atom's spin.", "The dipolar part is summed over the spin density of the run without spin–orbit coupling. It leaves out each atom's field on itself, taking an atom to be all the points that lie nearest to it. With touching spheres as the atoms, it would be −0.008 meV per magnetic atom, in place of −0.007.", "In its projected form, r²SCAN sees the spin density only along the direction that is being tested, so a tilt of the spins away from that direction has no exchange field.", "The finest k-mesh has 4,096 points. The directions' energies are summed on it by tetrahedra, which have no smearing but converge more slowly with the k-mesh. The density, the spin and orbital moments and the elements' shares have a Gaussian smearing of 0.1 eV. The PAW data and the cutoff, of 561 eV, are the defaults of the DFT code.", "The anisotropy is for 0 K, and includes the dipolar energy. We haven't tested the orbital moments against measurements. The anisotropy belongs to the distorted crystal, and can be quite different in space group I-4m2, with which the relaxation began.", "The remaining notes are on the crystal's structure and ground state.", "The crystal's relaxation began in space group I-4m2 with 4 atoms in the primitive cell, and didn't keep that symmetry.", "The magnetic order is undecided, since the runs disagree on how the lowest states rank."]}, "run_times": {"this_property": ["r²SCAN single point (8 atoms, 512 k-points, spin-polarised): 52 s on 4 vCPUs (Intel Xeon).", "NumPy and SciPy, dipolar sum over the spin density: 5 s on 4 vCPUs (Intel Xeon).", "r²SCAN single point with force-theorem magnetic anisotropy, continued from the converged state (8 atoms, 512 k-points, 4,096-point k-mesh for the non-self-consistent bands, spin-polarised): 14 min on 4 vCPUs (Intel Xeon).", "Together these used 60 vCPU-minutes."]}}